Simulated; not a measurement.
{"fragment": "CH3CH(CH3)NCCH2", "formula": "C5H9N", "face": "NiSi(111)", "about": "Part of a network of reactions for the thermal atomic layer deposition of NiSi on itself. The slab was cut from the crystal at rev-vdW-DF2's lattice (a = 5.156, b = 3.364, c = 5.600 Å), and is 8.2 Å thick, with its lowest 57% of atoms held and Ni and Si outermost. In rev-vdW-DF2 it had the lowest surface energy, by only 1 to 3%, of 39 endings of 9 low-index faces that aren't polar, each in its smallest cell, at chemical potentials midway between those of the film's equilibria with its two neighbouring solids. In rev-vdW-DF2's tests of this slab with Cl, CO and an adatom, a finer k-mesh than the energies' moved an energy of adsorption by up to 0.01 eV (0.8%), a wider cell (where the site was the same) by 0.009 eV (0.7%), and more held layers by 0.03 eV (2.3%), where the percentages are of those energies' mean size.", "method": "Plane-wave PAW DFT. rev-vdW-DF2 made the structures and vibrations, from starts that learned potentials proposed, and r²SCAN+rVV10, optB88-vdW and RPBE are single points on those structures. optB88-vdW is close kin to rev-vdW-DF2, so their agreement shows little, and RPBE has no dispersion, so it binds large fragments too weakly. A star marks what is adsorbed. Each fragment is alone in its cell on a clean face, where a film that grows is crowded and rough. Energies are electronic, with no zero-point energy unless they say so. The slab is Ni42Si48, with its lowest 51 atoms held, in a cell of 1.16 nm² by 27.5 Å, with a dipole correction. Its k-mesh is 2×2 shifted for structures and 3×3 shifted for energies, which are extrapolated from a Gaussian smearing of 0.2 eV. Each energy had a search for lower electronic states. rev-vdW-DF2's also tested for a magnet, and the other methods have spin only where it found one. Free molecules and solids were relaxed in rev-vdW-DF2 too, in cells and meshes of their own, and each method has one cutoff for them and the slab. Atoms count as bonded within 1.22 times the sum of their covalent radii plus 0.1 Å, and hollows of different stacking aren't told apart. Wavenumbers are with the slab held still, so by the reduced mass the stretch of a bond to one of its atoms is too low, by up to about half where that atom is much the lighter.", "search": "The learned potential PET-MAD relaxed 112 starts, which were made by docking it at random sites. It then tried 96 changes to the lowest. Another learned potential relaxed 144 more starts. DFT relaxed 5 of the proposed structures.", "known_errors": ["Against 9 binding energies of H, O and small molecules on Ru, Rh and Ir, derived from measurements, the mean absolute error was 0.33 eV (29% of the mean size) in rev-vdW-DF2, 0.49 (43%) in r²SCAN+rVV10, 0.33 (29%) in optB88-vdW and 0.29 (25%) in RPBE. In rev-vdW-DF2, all of them were too strong. RPBE's error is mostly that of NH₃ and two alkanes, which it binds too weakly or not at all. In rev-vdW-DF2, 7 differences between them of over 0.2 eV (0.61 on average) were 25% off, and 100% had the right sign. So rev-vdW-DF2 missed our pass mark (0.2 eV and 25%, with differences under 50% off and 85% right in sign). Trends between faces are barely tested. No measured case had a halogen, a precursor or a large ligand, or was on Mo or a compound.", "A random 75 early fragments were searched again, about three times as hard and from another seed. In rev-vdW-DF2 that found a state over 0.1 eV lower (3% of a mean formation energy) in 6 of them, by at most 0.8 eV. The larger ones among them had had about 50 to 65 starts on PET-MAD, where later ones have 112."], "adsorption_energy_eV": {"reaction": "CH3CH(CH3)NCCH2(g) → CH3CH(CH3)NCCH2*", "rev-vdW-DF2": -2.68, "r²SCAN+rVV10": -3.0, "optB88-vdW": -2.69, "RPBE": -1.29, "range": "1.71 eV, 71% of their mean size (0.32 eV without RPBE)", "signs": "agree"}, "formation_energy_eV": {"reaction": "5 CH4(g) + NH3(g) → CH3CH(CH3)NCCH2* + 7 H2(g)", "rev-vdW-DF2": 3.48, "r²SCAN+rVV10": 3.89, "optB88-vdW": 3.39, "RPBE": 5.49, "range": "2.10 eV, 52% of their mean size (0.50 eV without RPBE)", "signs": "agree"}, "desorption": {"about": "Whole, by detailed balance with an ideal gas, assuming that every collision sticks with no barrier, on 15 sites a nm². It may react sooner. The adsorbate's atoms vibrate harmonically on a rigid slab, with imaginary modes and those under 50 cm⁻¹ raised to that, which understates the entropy of what is loosely bound.", "°C": [200, 300, 400], "rev-vdW-DF2_zero_point_change_on_adsorbing_eV": 0.08, "free_energy_of_adsorption_at_10_Pa_eV": {"rev-vdW-DF2": [-1.13, -0.82, -0.51], "r²SCAN+rVV10": [-1.45, -1.14, -0.83], "optB88-vdW": [-1.14, -0.82, -0.51], "RPBE": [0.26, 0.57, 0.88]}, "log10_rate_constant_per_s": {"rev-vdW-DF2": [-8.1, -3.3, 0.1], "r²SCAN+rVV10": [-11.5, -6.1, -2.3], "optB88-vdW": [-8.2, -3.3, 0.0], "RPBE": [6.7, 8.9, 10.5], "range": [18.2, 15.0, 12.8], "range_without_RPBE": [3.4, 2.8, 2.4]}}, "in_rev-vdW-DF2": {"bonded": "C to 1 Si (×2); N to 1 Si", "bonds_to_the_slab_Å": {"C1–Si(s)": [2.04], "C4–Si(s)": [1.9], "N5–Si(s)": [1.82]}, "own_bonds_Å": {"C1–C4": 1.46, "C4–N5": 1.36, "N5–C6": 1.49, "C6–C8": 1.53, "C6–C12": 1.53}, "bader_charge_e": -1.63, "bader_charges_e": {"C1": -0.49, "C4": -0.2, "N5": -1.4, "C6": 0.33, "C8": 0.02, "C12": 0.01}, "work_function_eV": {"clean": 4.92, "with_it": 4.15}, "largest_move_of_a_slab_atom_Å": 0.38, "wavenumbers_cm-1": "43 88 112 169 197 241 250 269 322 370 404 435 478 529 645 776 829 895 904 921 947 1001 1099 1106 1135 1165 1282 1302 1334 1346 1366 1399 1420 1426 1438 1444 2926 2931 2938 2983 2996 3001 3008 3019 3053", "poses_and_their_eV_above_it_on_the_structures_mesh": [["C to 1 Si (×2); N to 1 Si", 0.0], ["C to 1 Si (×2); N to 1 Si", 0.06], ["C to 1 Ni; C to 1 Si; N to 1 Si", 0.18], ["C to 1 Si; N to 1 Si", 0.19], ["C to 1 Si (×2); N to 1 Ni", 0.33]], "structure_Å": "C1 0.00 0.00 1.78; H2 -0.33 1.04 1.90; H3 0.60 -0.36 2.63; C4 -0.99 -0.93 1.24; N5 -0.81 -2.27 1.40; C6 -0.55 -2.85 2.75; H7 -0.71 -2.01 3.45; C8 -1.62 -3.91 3.03; H9 -1.51 -4.29 4.05; H10 -1.51 -4.76 2.33; H11 -2.63 -3.50 2.90; C12 0.86 -3.39 2.95; H13 1.00 -3.67 4.01; H14 1.04 -4.29 2.34; H15 1.63 -2.65 2.68; Si(s) 1.10 -0.01 0.06; Si(s) -2.07 -0.52 -0.26; Si(s) -0.33 -2.96 -0.21"}, "run_times": ["a search for a fragment's poses with the learned potential PET-MAD (105 atoms): 1,333 s on 16 vCPUs (Intel Xeon).", "relaxations with a learned potential, and not DFT (105 atoms): 17 s on one shared H100.", "rev-vdW-DF2 relaxation of a slab, 6 runs (90 to 105 atoms): 40 to 452 s each on 16 vCPUs (AMD EPYC, Intel Xeon).", "rev-vdW-DF2 single point on a slab, with a search for lower electronic states, 3 runs (90 to 105 atoms): 25 to 306 s each on 16 vCPUs (AMD EPYC).", "r²SCAN+rVV10 single point on a slab, with a search for lower electronic states, 2 runs (90 to 105 atoms): 171 to 190 s each on 16 vCPUs (AMD EPYC).", "optB88-vdW single point on a slab, with a search for lower electronic states, 2 runs (90 to 105 atoms): 38 to 66 s each on 16 vCPUs (AMD EPYC).", "RPBE single point on a slab, with a search for lower electronic states, 2 runs (90 to 105 atoms): 40 to 45 s each on 16 vCPUs (AMD EPYC).", "rev-vdW-DF2 force constants of an adsorbate by finite differences in the DFT code, 3 runs (105 atoms): 500 to 1,108 s each on 16 vCPUs (AMD EPYC, Intel Xeon)."]}